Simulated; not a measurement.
{"formula": "Cs3FeBr5", "space_group": "I4/mcm", "property": "magnetic ground state among collinear orders", "method": {"name": "r²SCAN+U+rVV10 (U = 2.5 eV on Fe)", "program": "dft", "known_error": "On oxides and halides with a U in our tests, it told rightly whether a magnet has a net moment or is an antiferromagnet in 158 of 184, missed measured ordered moments by 0.3 μB on average, and gave an order to 10 of 11 that really have none. Its competing phases and elements may have used one too. Put on one zero, their energies agreed within 0.13 meV per atom in nine of ten, but about one magnetic run in fifty ended in another state."}, "notes": ["The moments are spins alone, and a site's is that within a sphere whose radius is about 0.4 of its atom's shortest bond.", "A label such as Br2 counts that element's sites, in the structure's order.", "In our tests on five chlorides and bromides, the gap in r²SCAN with a U was up to 1.5 eV too narrow."], "caution": "Some of these results are doubtful; see the notes after them.", "values": {"magnetic_order": "ferromagnetic", "kind_of_order_is_decided_in_this_method": false, "net_moment_μB_per_formula_unit": 4.0, "magnetisation_T": 0.14, "site_moments_μB": {"Fe": 3.54, "Br2": 0.03}, "list_of_orders": [{"order": "spins opposed in none of the Fe–Fe pairs at 6.67 Å and all at 7.72 Å", "energy_meV_per_magnetic_atom": -0.1}, {"order": "spins opposed in half of the Fe–Fe pairs at 6.67 Å and all at 7.72 Å", "energy_meV_per_magnetic_atom": -0.1}, {"order": "spins opposed in all of the Fe–Fe pairs at 6.67 Å and all at 7.72 Å", "energy_meV_per_magnetic_atom": 0.0}, {"order": "spins opposed in half of the Fe–Fe pairs at 6.67 Å and half at 7.72 Å", "energy_meV_per_magnetic_atom": 0.0}, {"order": "parallel spins", "energy_meV_per_magnetic_atom": 0}]}, "structure": {"cell": {"a": 9.426, "c": 15.437}, "sites": [["Cs", "4a", 0, 0, 0.25], ["Cs", "8h", 0.157, 0.657, 0], ["Fe", "4b", 0, 0.5, 0.25], ["Br", "4c", 0, 0, 0], ["Br", "16l", 0.1467, 0.6467, 0.3457]], "relaxed_in": "r²SCAN+U+rVV10 (U = 2.5 eV on Fe)", "starting_structure": "a calculated one from the Materials Project"}, "ground_state": {"method": "r²SCAN+U+rVV10", "program": "dft", "energy_above_hull_meV_per_atom": 10}, "notes_on_the_results": {"notes": ["By their coarse meshes of k-points, the list's energies can be several meV off.", "The lowest orders that were compared lie within 1 meV per magnetic atom of each other, so in this method the crystal would order only below about 10 K, if at all, unless other pairs of spins couple more strongly.", "The magnetic order is undecided, since the lowest states are too close to rank with confidence. One of them has opposed spins and no net moment, and the values are for another.", "This is the lowest state found from 13 collinear starts. The list's distances and energies, per Fe, are from rougher runs with fewer k-points, on the structure relaxed from parallel spins. The differences below zero are too small for those runs to tell, and weren't followed up. The gap depends on the order: in r²SCAN+U+rVV10 and on the same k-points, another state, with opposed spins and no net moment, has a gap that is 0.08 eV wider. The list leaves out further states, from 0.0 up.", "The electrons with a U may settle in several states, and this is the lowest that a search found in this cell. A run that starts from free atoms' orbitals, with high parallel spins, ends instead in another insulating state. That lies 6 meV per atom above the lowest state that a search of the orbitals finds, with both on a starting guess that a learned potential had relaxed and DFT hadn't."]}}